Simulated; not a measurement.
{"formula": "Tl3Ni2PaO6", "space_group": "C2/m", "property": "magnetic ground state among collinear orders", "method": {"name": "r²SCAN+U (U = 2.4 eV on Ni)", "program": "dft", "known_error": "On oxides and halides with a U in our tests, it told rightly whether a magnet has a net moment or is an antiferromagnet in 158 of 184, missed measured ordered moments by 0.3 μB on average, and gave an order to 10 of 11 that really have none."}, "notes": ["The moments are spins alone, and a site's is that within a sphere whose radius is about 0.4 of its atom's shortest bond.", "A label such as O1 counts that element's sites, in the structure's order.", "The values with spin–orbit coupling rest on a further run, with no atom moved and the spins started along c. All the others leave it out.", "Few compounds of Pa have been made, so a missing competing phase is likelier than usual.", "In our tests on oxides of divalent Mn or Ni, the gap in r²SCAN with a U was mostly too narrow, by up to 1.8 eV.", "With spin–orbit coupling a gap in r²SCAN+U is usually too narrow, so it needn't be nearer the real one than the gap without."], "caution": "Some of these results are doubtful; see the notes after them.", "values": {"magnetic_order": "antiferromagnetic", "kind_of_order_is_decided_in_this_method": true, "net_moment_μB_per_formula_unit": 0.0, "site_moments_μB": {"Ni": [1.69, -1.69], "O1": [0.08, -0.08], "O2": [0.07, -0.07]}, "with_spin_orbit": {"sizes_of_spin_moments_μB": {"Ni": 1.69}}, "without_it_on_the_same_k_points": {"sizes_of_spin_moments_μB": {"Ni": 1.69}}, "list_of_orders": [{"order": "the ground state's order (spins opposed in none of the Ni–Ni pairs at 3.24 Å and all at 6.75 Å)", "energy_meV_per_magnetic_atom": -1.8}, {"order": "spins opposed in 1/3 of the Ni–Ni pairs at 3.24 Å and 3/4 at 6.75 Å", "energy_meV_per_magnetic_atom": -1.0}, {"order": "spins opposed in 1/3 of the Ni–Ni pairs at 3.24 Å and all at 6.75 Å", "energy_meV_per_magnetic_atom": -0.9}, {"order": "spins opposed in 2/3 of the Ni–Ni pairs at 3.24 Å and half at 6.75 Å", "energy_meV_per_magnetic_atom": -0.8}, {"order": "parallel spins", "energy_meV_per_magnetic_atom": 0}, {"order": "spins opposed in all of the Ni–Ni pairs at 3.24 Å and half at 6.75 Å", "energy_meV_per_magnetic_atom": 0.4}]}, "structure": {"cell": {"a": 5.601, "b": 9.71, "c": 6.75, "beta": 105.88}, "sites": [["Tl", "2a", 0, 0, 0], ["Tl", "4g", 0, 0.3289, 0], ["Ni", "4h", 0, 0.1665, 0.5], ["Pa", "2d", 0, 0.5, 0.5], ["O", "4i", 0.2169, 0, 0.6674], ["O", "8j", 0.2254, 0.3302, 0.6698]], "relaxed_in": "r²SCAN+U (U = 2.4 eV on Ni)", "starting_structure": "a calculated one from the Alexandria database"}, "ground_state": {"method": "r²SCAN+U", "program": "dft", "energy_above_hull_meV_per_atom": 151}, "notes_on_the_results": {"notes": ["By their coarse meshes of k-points, the list's energies can be several meV off.", "Spins are parallel out to 6.47 Å, and opposed in all of the Ni–Ni pairs at 6.75 Å and in all at 7.48 Å. The spins form alternating (001) layers, 6.5 Å apart.", "This is the lowest state found from 13 collinear starts. The list's distances and energies, per Ni, are from rougher runs with fewer k-points, on the structure relaxed from parallel spins. With the full k-points, and relaxed only where that promised a gain, this state lies 1.6 meV per Ni below parallel spins. Relaxing this order promised next to no gain, so its structure is the one to which the parallel start relaxed. The list leaves out further states, from −0.4 up."]}}